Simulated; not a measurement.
{"formula": "ZnCo2Cl6", "space_group": "C2/c", "property": "band gap", "method": {"name": "HSE06, without phonons or spin–orbit coupling", "program": "dft", "known_error": "In our tests on 44 magnetic insulators of 3d metals, HSE06 missed the measured gap, mostly an edge of absorption, by 0.7 eV on average, and was usually too wide."}, "notes": ["HSE06's band edges were sought on its k-mesh, at points where the ground state's bands lie at or near their edges, and where its own levels pointed to a narrower gap. So a place that symmetry doesn't fix is usually taken from those bands, and is only rough.", "Excitations within a partly filled d shell can absorb light far below this gap.", "Coordinates of k are in the reciprocal axes of the conventional cell.", "The remaining notes are on the crystal's structure and ground state.", "r²SCAN+U+rVV10 can choose the wrong magnetic order, or give one to a crystal that really has none."], "caution": "The crystal's structure or ground state is in some doubt; see the notes after the results.", "structure": {"cell": {"a": 12.886, "b": 13.092, "c": 5.854, "beta": 116.8}, "sites": [["Zn", "4e", 0, 0.1855, 0.25], ["Co", "8f", 0.1972, 0.4157, 0.3276], ["Cl", "8f", 0.1135, 0.0886, 0.5976], ["Cl", "8f", 0.1191, 0.2666, 0.1192], ["Cl", "8f", 0.1398, 0.4262, 0.6436]], "relaxed_in": "r²SCAN+U+rVV10 (U = 2.3 eV on Co)", "starting_structure": "a calculated one from the Alexandria database"}, "values": {"band_gap_eV": 4.55, "gap_type": "indirect, but nearly direct", "valence_top_at": "near k = (0.64, 0, −0.23)", "conduction_bottom_at": "Γ", "least_direct_gap_eV": 4.57, "least_direct_gap_at": "near k = (0.72, 0, −0.22)", "sizes_of_the_largest_moments_within_atomic_spheres_μB": {"Co": 2.6}}, "ground_state": {"method": "r²SCAN+U+rVV10", "program": "dft", "energy_above_hull_meV_per_atom": 62, "band_gap_eV": 3.51, "magnetic_order": "antiferromagnetic"}, "notes_on_the_results": {"notes": ["The remaining notes are on the crystal's structure and ground state.", "The crystal's relaxation moved far from the starting structure."]}, "run_times": {"this_property": ["HSE06 single point with band energies (18 atoms, 18 k-points, bands at 9 k-points, spin-polarised): 2.7 min on 16 vCPUs (Intel Xeon)."]}}